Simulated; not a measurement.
{"formula": "Na3PaHf2Se6", "space_group": "C2/m", "property": "altermagnetism and spin splitting", "method": {"name": "r²SCAN", "program": "dft", "known_error": "Its classing of a given order agreed with a second analysis for all 137 antiferromagnets in our tests, so it is as sure as the calculated order and structure."}, "notes": ["The values leave out spin–orbit coupling.", "The remaining notes are on the crystal's structure and ground state.", "Few compounds of Pa have been made, so a missing competing phase is likelier than usual.", "A partly filled 5f shell has several states in r²SCAN, and a calculation can end in one that is up to 0.1 eV per atom above the lowest, with another gap and another ranking of the magnetic orders. In our tests, r²SCAN's volumes for metals with moments on uranium, plutonium or americium ran from 6% too small to 15% too large.", "DFT can miss strong correlation in the 5f bands of protactinium, so the real states at the Fermi level may be quite different.", "r²SCAN can give a metal moments that are too large, or that the real one lacks, and can choose the wrong order."], "caution": "The crystal's structure or ground state is in some doubt; see the notes after the results.", "structure": {"cell": {"a": 6.723, "b": 11.711, "c": 7.481, "beta": 107.74}, "sites": [["Na", "2a", 0, 0, 0], ["Na", "4g", 0, 0.3368, 0], ["Pa", "2d", 0, 0.5, 0.5], ["Hf", "4h", 0, 0.1636, 0.5], ["Se", "4i", 0.228, 0, 0.7318], ["Se", "8j", 0.2507, 0.3245, 0.7285]], "relaxed_in": "r²SCAN", "starting_structure": "a calculated one from the Alexandria database"}, "values": {"is_altermagnet": false, "largest_spin_moment_within_a_sphere_μB": 1.1}, "ground_state": {"method": "r²SCAN", "program": "dft", "energy_above_hull_meV_per_atom": 65, "magnetic_order": "antiferromagnetic"}, "notes_on_the_results": {"notes": ["In the calculated order, spins are parallel out to 6.72 Å, and opposed in all of the Pa–Pa pairs at 6.75 Å and in all at 7.48 Å. The real crystal's pattern can be another.", "It isn't an altermagnet, since a translation takes one spin's atoms to the other's, which makes the two spins' bands the same at every k-point. None of the orders that were searched is one.", "The remaining notes are on the crystal's structure and ground state.", "The moments on protactinium are the spins alone, without the orbital moment, which opposes the spin and is usually as large or larger. The real moments on protactinium, and their order, may be quite different, and in many such metals they vanish."]}}